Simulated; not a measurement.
{"material": "amorphous Fe₅₀Co₃₈B₁₂", "nominal_atomic_percent": {"B": 12.0, "Co": 38.0, "Fe": 50.0}, "how_its_cells_were_made": "The learned potential PET-OMat-S 1.0 cooled 4 melts of about 100 atoms (starting temperature 2600 to 2800 K) at 72 to 77 K/ps, with its pressure corrected to DFT's, to 45% of their starting temperature, and then to 300 K in a few ps. VASP, in r²SCAN at one k-point, with collinear spin from a ferromagnetic start, then relaxed each glass's atoms and volume at 0 K. So fast a quench leaves more disorder than a real glass has, and the composition may really crystallise or unmix.", "cell": "Number 2 of 4. One cell's values scatter about the glass's.", "atoms_in_the_cell": {"B": 12, "Co": 38, "Fe": 50}, "structure": {"method": "A learned potential's quench, relaxed in r²SCAN by VASP.", "cubic_cell_side_angstrom": 10.274, "positions_angstrom": {"B": [[0.3, 8.67, 0.7], [6.41, 4.99, 8.28], [2.81, 7.2, 0.83], [3.73, 9.5, 7.66], [2.41, 0.81, 0.08], [1.35, 5.01, 9.61], [0.35, 7.47, 4.05], [8.81, 3.05, 1.37], [10.06, 0.0, 6.11], [9.12, 7.3, 6.69], [0.86, 4.83, 6.34], [9.89, 5.83, 4.4]], "Co": [[10.18, 3.63, 4.77], [0.32, 0.42, 0.46], [4.2, 3.46, 5.75], [6.0, 2.54, 1.57], [1.79, 9.52, 8.91], [1.92, 3.29, 3.33], [0.72, 6.76, 5.88], [9.97, 2.1, 6.74], [2.14, 1.22, 2.18], [6.26, 0.85, 3.32], [1.49, 5.56, 3.81], [9.28, 8.68, 5.1], [6.22, 6.26, 3.48], [7.69, 9.14, 3.27], [6.43, 5.04, 6.11], [2.75, 7.45, 4.46], [2.96, 1.24, 4.93], [2.87, 7.89, 6.75], [9.91, 4.48, 2.53], [6.68, 9.67, 5.37], [3.76, 2.34, 9.98], [1.23, 7.16, 9.93], [5.55, 6.55, 9.5], [0.69, 1.25, 4.61], [8.82, 7.06, 3.09], [2.0, 6.02, 7.96], [3.17, 9.54, 3.22], [4.18, 10.05, 9.55], [8.28, 1.07, 1.55], [0.52, 3.9, 8.11], [9.09, 5.29, 6.28], [8.61, 8.98, 1.1], [5.38, 5.42, 1.48], [8.04, 2.75, 3.3], [7.85, 3.06, 5.7], [3.74, 6.74, 2.52], [2.8, 5.36, 5.87], [9.62, 2.22, 9.43]], "Fe": [[0.45, 8.52, 7.26], [8.26, 4.0, 7.99], [7.42, 6.7, 7.73], [4.27, 2.15, 3.44], [8.03, 0.27, 9.57], [2.32, 9.22, 1.0], [3.81, 4.83, 3.8], [6.4, 9.93, 1.25], [5.76, 3.03, 7.69], [4.47, 5.63, 7.6], [5.42, 4.08, 9.86], [7.53, 2.99, 9.99], [9.95, 0.27, 8.2], [7.69, 5.73, 9.86], [8.58, 0.85, 4.66], [6.91, 7.34, 1.38], [5.83, 1.69, 5.53], [9.52, 6.66, 0.93], [9.68, 4.42, 0.05], [3.02, 3.81, 8.24], [10.22, 9.58, 2.79], [5.89, 1.35, 9.65], [1.86, 0.28, 6.77], [6.57, 8.64, 9.4], [8.06, 4.98, 4.21], [1.63, 5.28, 1.47], [9.92, 6.1, 8.4], [7.78, 1.5, 7.47], [3.38, 5.45, 10.13], [5.98, 3.78, 3.78], [1.27, 7.54, 2.27], [4.29, 0.66, 1.46], [5.83, 0.08, 7.53], [4.78, 6.7, 5.26], [1.89, 2.93, 6.18], [5.35, 8.61, 3.34], [1.61, 1.74, 8.65], [4.2, 9.63, 5.54], [7.6, 4.76, 1.77], [3.73, 3.65, 1.65], [3.51, 7.74, 9.06], [1.5, 3.06, 0.42], [8.05, 9.14, 7.23], [7.35, 7.28, 5.33], [10.22, 2.02, 2.57], [4.63, 8.25, 0.93], [3.87, 1.48, 7.42], [1.38, 9.23, 4.84], [9.28, 8.31, 9.23], [5.41, 7.99, 7.22]]}}, "density": {"method": "The volume that VASP's r²SCAN gave after the learned potential's quench.", "known_error": "Against 31 measured amorphous metals it was 3% high on average, and its root-mean-square error in a change was 9%.", "g_per_cm3": 7.9}}